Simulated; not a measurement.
{"formula": "Cu4HgF12", "space_group": "Immm", "property": "magnetic ground state among collinear orders", "method": {"name": "r²SCAN", "program": "dft", "known_error": "On oxides and halides that come out as metals without a U in our tests, it told rightly whether a magnet has a net moment or is an antiferromagnet in 25 of 44, and gave moments to 32 of 38 that have no magnetic order. Its competing phases and elements may have used any of our builds. Put on one zero, their energies agreed within 0.13 meV per atom in nine of ten, but about one magnetic run in fifty ended in another state."}, "notes": ["The moments are spins alone, and a site's is that within a sphere whose radius is about 0.4 of its atom's shortest bond.", "A label such as F3 counts that element's sites, in the structure's order.", "The values with spin–orbit coupling rest on a further run, with no atom moved and the spins started along c. All the others leave it out.", "Without a U, r²SCAN can turn an insulating oxide or halide with moments into a metal.", "r²SCAN can give a metal moments that are too large, or that the real one lacks, and can choose the wrong order."], "caution": "Some of these results are doubtful; see the notes after them.", "values": {"magnetic_order": "antiferromagnetic", "kind_of_order_is_decided_in_this_method": true, "net_moment_μB_per_formula_unit": 0.0, "site_moments_μB": {"Cu": [0.95, -0.95], "F3": [0.1, -0.1]}, "with_spin_orbit": {"sizes_of_spin_moments_μB": {"Cu": 0.95}}, "without_it_on_the_same_k_points": {"sizes_of_spin_moments_μB": {"Cu": 0.95}}, "list_of_orders": [{"order": "the ground state's order (spins opposed in all of the Cu–Cu pairs at 3.65 Å and half at 3.86 Å)", "energy_meV_per_magnetic_atom": -76}, {"order": "spins opposed in all of the Cu–Cu pairs at 3.65 Å and none at 3.86 Å", "energy_meV_per_magnetic_atom": -71}, {"order": "spins opposed in half of the Cu–Cu pairs at 3.65 Å and half at 3.86 Å", "energy_meV_per_magnetic_atom": -13.6}, {"order": "spins opposed in none of the Cu–Cu pairs at 3.65 Å and half at 3.86 Å", "energy_meV_per_magnetic_atom": -6.9}, {"order": "parallel spins", "energy_meV_per_magnetic_atom": 0}, {"order": "spins opposed in all of the Cu–Cu pairs at 3.65 Å and all at 3.86 Å", "energy_meV_per_magnetic_atom": 1.2}]}, "structure": {"cell": {"a": 7.361, "b": 7.502, "c": 7.92}, "sites": [["Cu", "8k", 0.25, 0.25, 0.25], ["Hg", "2a", 0, 0, 0], ["F", "8l", 0, 0.2955, 0.2734], ["F", "8m", 0.1968, 0, 0.258], ["F", "8n", 0.212, 0.2304, 0]], "relaxed_in": "r²SCAN", "starting_structure": "a calculated one from the Alexandria database"}, "ground_state": {"method": "r²SCAN", "program": "dft", "energy_above_hull_meV_per_atom": 3}, "notes_on_the_results": {"notes": ["By their coarse meshes of k-points, the list's energies can be several meV off.", "The crystal's relaxation began in space group I4/mmm with 17 atoms in the primitive cell, and didn't keep that symmetry.", "Spins are opposed in all of the Cu–Cu pairs at 3.68 Å and in all at 3.75 Å. The spins form alternating (110) layers, 2.6 Å apart. In the usual tetragonal axes of the undistorted crystal, they are (101) layers. The pairs that F bridges at over 140° are Cu–F–Cu at 3.68 Å (156°) and 3.75 Å (156°), all opposed; and Cu–F–Cu at 3.96 Å (162°), all parallel.", "This is the lowest state found from eight collinear starts. The list's distances and energies, per Cu, are from rougher runs with fewer k-points, on the structure relaxed from parallel spins. With the two compared states relaxed and with the full k-points, this state lies 103 meV per Cu below parallel spins. The list leaves out further states, from +45 up."]}}